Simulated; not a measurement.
{"formula": "Sc4Hf2Sn3N3", "space_group": "C2/c", "property": "relaxed structure and formation energy", "method": {"name": "r²SCAN", "program": "dft", "known_error": "On compounds other than oxides and halides in our tests, it missed measured formation enthalpies by 0.06 eV per atom and volumes by 1.6% on average. Its competing phases and elements may have used any of our builds. Put on one zero, their energies agreed within 0.13 meV per atom in nine of ten, but about one magnetic run in fifty ended in another state."}, "notes": ["A learned potential took the relaxation's first steps, and DFT finished it. No distortion of lower symmetry was looked for, except any that an order of spins or orbitals brings, so the crystal may be unstable against one.", "The values with spin–orbit coupling rest on a further run, with no atom moved. All the others leave it out.", "The hull is built from a list of measured and predicted phases of these elements, in the same method. Most of those were relaxed by a learned potential and then loosely by DFT, which in a few left the potential's cell as it was.", "In our tests the cohesive energies of 22 transition metals missed by 0.4 eV per atom on average, and a compound carries its elements' errors in proportion.", "The states at the Fermi level are averaged over about 0.1 eV.", "A label such as Sc1 counts that element's sites, in the structure's order.", "Our list of phases has no other structure of this formula, so none was compared."], "structure": {"cell": {"a": 9.888, "b": 5.712, "c": 14.679, "beta": 103.04}, "sites": [["Sc", "8f", 0.1113, 0.0788, 0.0835], ["Sc", "8f", 0.2199, 0.0861, 0.4165], ["Hf", "8f", 0.0584, 0.4147, 0.9191], ["Sn", "4e", 0, 0.9115, 0.25], ["Sn", "8f", 0.1637, 0.4198, 0.2492], ["N", "4c", 0.25, 0.25, 0], ["N", "8f", 0.0816, 0.2547, 0.4999]], "relaxed_in": "r²SCAN", "before_relaxation": {"source": "a calculated one from the Open Quantum Materials Database", "space_group": "C2/c", "cell": {"a": 9.889, "b": 5.712, "c": 14.739, "beta": 102.97}, "sites": [["Sc", "8f", 0.1112, 0.079, 0.0835], ["Sc", "8f", 0.22, 0.0861, 0.4164], ["Hf", "8f", 0.0585, 0.4146, 0.9192], ["Sn", "4e", 0, 0.9135, 0.25], ["Sn", "8f", 0.1645, 0.4192, 0.2492], ["N", "4c", 0.25, 0.25, 0], ["N", "8f", 0.0815, 0.255, 0.5]]}}, "values": {"formation_energy_eV_per_atom": -1.323, "energy_above_hull_meV_per_atom": 58, "cohesive_energy_eV_per_atom": 5.74, "band_gap_eV": 0.0, "states_at_fermi_level_per_eV_per_atom": 0.33, "unenhanced_sommerfeld_coefficient_mJ_per_K2_per_mol_of_atoms": 0.77, "density_g_per_cm3": 7.69, "volume_Å3_per_atom": 16.83, "magnetic_order": "none", "formation_energy_with_spin_orbit_eV_per_atom": -1.322, "band_gap_with_spin_orbit_eV": 0.0, "states_at_fermi_level_with_spin_orbit_per_eV_per_atom": 0.33, "dimensions_of_bonding": 3, "is_polar": false, "nearest_neighbours_Å": {"Hf–N": 2.21, "Sc–N": 2.25, "Sc–Sn": 3.05}, "neighbours": {"Sc1 and Sc2": "3 N at 2.25 to 2.26 Å, 4 Hf at 3.03 to 3.34 Å, 5 Sc at 3.03 to 3.34 Å and 3 Sn at 3.05 to 3.07 Å", "Hf": "3 N (2 at 2.21 and 1 at 2.22 Å), 1 Hf at 3.03 Å, 8 Sc at 3.03 to 3.34 Å and 3 Sn (1 at 3.05 and 2 at 3.06 Å)", "Sn1 and Sn2": "4 Sc at 3.05 to 3.07 Å, 2 Hf at 3.05 to 3.06 Å and 6 Sn at 3.24 to 3.32 Å [anticuboctahedron]", "N1": "2 Hf at 2.21 Å and 4 Sc at 2.26 Å [NHf₂Sc₄ octahedron, angles 85 to 95°]", "N2": "2 Hf at 2.21 and 2.22 Å and 4 Sc (2 at 2.25 and 2 at 2.26 Å) [NHf₂Sc₄ octahedron, angles 85 to 97°]"}, "lowest_mixture_of_other_formulas": [{"formula": "Sc5Hf3N8", "space_group": "R-3m", "share_of_atoms": 0.5, "formation_energy_eV_per_atom": -2.153, "structure_is_from": "Alexandria"}, {"formula": "ScSn", "space_group": "I4_1/amd", "share_of_atoms": 0.325, "formation_energy_eV_per_atom": -0.695, "structure_is_by_analogy": true}, {"formula": "Hf5Sn4", "space_group": "P6_3/mcm", "share_of_atoms": 0.131, "formation_energy_eV_per_atom": -0.436, "structure_is_from": "the Materials Project"}, {"formula": "ScSn2", "space_group": "I4_1/amd", "share_of_atoms": 0.044, "formation_energy_eV_per_atom": -0.473, "structure_is_from": "the Materials Project"}], "energy_above_that_mixture_meV_per_atom": 58}, "notes_on_the_results": {"notes": ["Through its 3 N, each Sc shares edges with 2 Sc and 1 Hf, and corners with 5 Sc (Sc–N–Sc 93 to 180°) and 4 Hf. Through its 3 N, Hf shares edges with 2 Sc and 1 Hf, and corners with 8 Sc and 1 Hf (Hf–N–Hf 180°). That count leaves out Sn.", "The formation energy is relative to hcp Sc (ferromagnetic in r²SCAN, unlike the real metal; the moments lower that metal by about 40 meV per Sc atom), hcp Hf, grey Sn and N₂ molecules.", "No lower state came from starting with parallel spins."]}, "run_times": {"relaxation_and_ground_state": ["The learned potential PET-MAD, first guess at the structure, which DFT may not use (24 atoms): 16 s on 4 vCPUs (AMD EPYC).", "r²SCAN single point (24 atoms, 24 k-points, spin-polarised): 49 s on 4 vCPUs (Intel Xeon).", "r²SCAN single point, 4 runs (24 atoms): from 9 s (100 k-points, light settings) to 38 s (243 k-points) on 16 vCPUs (Intel Xeon), summing to 93 s.", "r²SCAN relaxation, 2 runs (24 atoms): 34 s (96 k-points, 5 steps) and 39 s (243 k-points, 4 steps) on 16 vCPUs (Intel Xeon).", "r²SCAN single point with band energies (24 atoms, 120 k-points, bands at 164 k-points): 49 s on 16 vCPUs (Intel Xeon).", "r²SCAN single point with density of states (24 atoms, 50 k-points, 400-point k-mesh for the density of states): 31 s on 16 vCPUs (Intel Xeon).", "r²SCAN+SOC single point with density of states (24 atoms, 50 k-points, 400-point k-mesh for the density of states): 1.8 min on 16 vCPUs (Intel Xeon).", "Together these used 99 vCPU-minutes."]}}